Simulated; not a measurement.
{"formula": "BaRuO3", "space_group": "Pm-3m", "property": "magnetic ground state among collinear orders", "method": {"name": "r²SCAN", "program": "dft", "known_error": "On oxides and halides that come out as metals without a U in our tests, it told rightly whether a magnet has a net moment or is an antiferromagnet in 25 of 44, and gave moments to 32 of 38 that have no magnetic order. Its competing phases and elements may have used any of our builds. Put on one zero, their energies agreed within 0.13 meV per atom in nine of ten, but about one magnetic run in fifty ended in another state."}, "notes": ["The moments are spins alone, and a site's is that within a sphere whose radius is about 0.4 of its atom's shortest bond. That holds only a third to three quarters of a 4d or 5d ion's spin.", "Without a U, r²SCAN can turn an insulating oxide or halide with moments into a metal.", "r²SCAN can give a metal moments that are too large, or that the real one lacks, and can choose the wrong order."], "caution": "Some of these results are doubtful; see the notes after them.", "structure": {"cell": {"a": 4.014}, "sites": [["Ba", "1a", 0, 0, 0], ["Ru", "1b", 0.5, 0.5, 0.5], ["O", "3c", 0, 0.5, 0.5]], "relaxed_in": "r²SCAN", "starting_structure": "a calculated one from the Materials Project"}, "values": {"magnetic_order": "ferromagnetic", "kind_of_order_is_decided_in_this_method": true, "net_moment_μB_per_formula_unit": 2.19, "magnetisation_T": 0.39, "site_moments_μB": {"Ru": 1.23, "O": 0.19}, "spin_polarisation_at_fermi_level_percent": -59, "list_of_orders": [{"order": "parallel spins", "energy_meV_per_magnetic_atom": 0}, {"order": "spins opposed in 1/6 of the Ru–Ru pairs at 4.01 Å", "energy_meV_per_magnetic_atom": 25}, {"order": "spins opposed in 1/3 of the Ru–Ru pairs at 4.01 Å", "energy_meV_per_magnetic_atom": 84}, {"order": "spins opposed in 2/3 of the Ru–Ru pairs at 4.01 Å (1.0 μB on Ru)", "energy_meV_per_magnetic_atom": 131}, {"order": "spins opposed in all of the Ru–Ru pairs at 4.01 Å (0.7 μB on Ru)", "energy_meV_per_magnetic_atom": 234}]}, "measured": ["Measured: saturation moment per atom 0.16 μB (3C cubic perovskite)."], "ground_state": {"method": "r²SCAN", "program": "dft", "energy_above_hull_meV_per_atom": 31}, "notes_on_the_results": {"notes": ["By their coarse meshes of k-points, the list's energies can be several meV off.", "The polarisation is averaged over about 0.1 eV, and is negative since it favours the minority spin.", "The crystal lies 31 meV per atom above another structure of this formula, one from the Materials Project in space group P6_3/mmc.", "The pairs that O bridges at over 140° are Ru–O–Ru at 4.01 Å (180°).", "This is the lowest state found from six collinear starts. The list's distances and energies, per Ru, are from rougher runs with fewer k-points, on the structure relaxed from parallel spins. With the two compared states relaxed and with the full k-points, the best other state lies 24 meV per Ru higher. The best other state turns over less often than the simplest orders do, as with two layers up and two down, or unevenly, as with one spin in four. Against parallel spins, the lowest of the simplest lies at +90 meV per Ru with the full k-points. The list leaves out the state without moments, which lies at +285.", "The ground state leaves out spin–orbit coupling, which is strong on Ru, and can change or remove the moments, and with them the order and any gap."]}}